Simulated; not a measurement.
{"formula": "NaRa2AmO6", "space_group": "Fm-3m", "property": "spin–orbit splittings at the band edges", "method": {"name": "r²SCAN with spin–orbit coupling", "program": "dft", "known_error": "In our tests on 11 semiconductors with no atom heavier than tellurium, r²SCAN's split-off energies were typically 5% under the measured ones (in Carrier and Wei, arXiv:cond-mat/0403409), while its gaps are usually too narrow, and its spin splittings have had only one test against measurement (Sakano et al., arXiv:1205.3005)."}, "notes": ["The bands, and so the gap, were made self-consistent with spin–orbit coupling, with no atom moved.", "The crystal has an inversion, which with time reversal keeps every level twofold, so no band's spins are split.", "The remaining notes are on the crystal's structure and ground state.", "Nearly all the compounds of Am and Ra from which the hull is built are copies of like elements' compounds, so a missing competing phase is likelier than usual.", "In our tests against measurement, r²SCAN bound trivalent americium too weakly, by about 0.8 eV for each Am atom, and tetravalent by 0.4. So it can make americium divalent where it really isn't.", "The gap in r²SCAN is typically 20 to 30% too narrow, by our tests."], "caution": "Some of these results are doubtful; see the notes after them.", "values": {"r²SCAN_gap_without_the_coupling_eV": 1.62, "r²SCAN_gap_with_the_coupling_eV": 1.67, "valence_top_at": "Γ", "conduction_bottom_at": "X", "valence_spin_splitting_meV": 0, "valence_spin_splitting_coefficient_α_eV_Å": 0, "conduction_spin_splitting_meV": 0, "conduction_spin_splitting_coefficient_α_eV_Å": 0}, "structure": {"cell": {"a": 8.618}, "sites": [["Na", "4a", 0, 0, 0], ["Ra", "8c", 0.25, 0.25, 0.25], ["Am", "4b", 0.5, 0.5, 0.5], ["O", "24e", 0.2702, 0, 0]], "relaxed_in": "r²SCAN", "starting_structure": "a guess, made by putting other elements into another crystal's structure, with its cell estimated from like compounds, by learned potentials and a fit to DFT's volumes"}, "ground_state": {"method": "r²SCAN", "program": "dft", "energy_above_hull_meV_per_atom": 7, "magnetic_order": "none"}, "notes_on_the_results": {"notes": ["Without the coupling, the conduction edge at L has three levels within 188 meV. With it, the second pair of levels there lies 29 meV higher than the first, and the third 174 meV higher. The closest fit to one threefold level has a split-off energy of 33 meV. That doesn't count as a value, since they may be unrelated f levels of Am.", "Without the coupling, the valence edge isn't a threefold level that lies clear of the other bands, so it gets no split-off energy.", "The remaining notes are on the crystal's structure and ground state.", "The crystal lies 7 meV per atom above another structure of this formula, one built by analogy with a form of NaBa₂UO₆, in space group Fm-3m too but with its atoms arranged differently."]}, "run_times": {"this_property": ["r²SCAN+SOC single point with band energies (10 atoms, 4×4×4 k-mesh, with a search for the band edges over many further k-points): 18 s on 16 vCPUs (AMD EPYC)."]}}